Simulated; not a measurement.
{"formula": "RbB3O5", "space_group": "P2_12_12_1", "property": "large polarons", "method": {"name": "r²SCAN, by Fröhlich's model and Feynman's solution of it, from the band masses, the Born charges and the vibrations at Γ", "program": "dft", "known_error": "In our tests on six simple semiconductors and halides, the electrons' coupling lay within 20% of the value that follows from measurements in five (listed by Devreese, arXiv:cond-mat/0004497) and was half of it in CuCl (whose measured phonon we took from memory), and holes, edges of d or f bands and compounds of Pb, Bi or Po weren't tested."}, "notes": ["Masses are in electron masses, at the polar phonons' energy from each band edge, and α is the Fröhlich coupling. The model leaves out short-range forces, which can trap a carrier whatever its α.", "Here k is in the reciprocal vectors of the cell that is given.", "The remaining notes are on the crystal's structure and ground state.", "The gap in r²SCAN is typically 20 to 30% too narrow, by our tests."], "values": {"electron_frohlich_coupling": 3.6, "electron_polaron_binding_meV": 185, "electron_polaron_mass_m_e": 1.4, "hole_frohlich_coupling": null, "hole_polaron_binding_meV": null, "hole_polaron_mass_m_e": null, "mean_longitudinal_polar_phonon_meV": 48}, "structure": {"cell": {"a": 6.226, "b": 8.461, "c": 8.735}, "sites": [["Rb", "4a", 0.134, 0.1566, 0.3964], ["B", "4a", 0.128, 0.21, 0.7974], ["B", "4a", 0.1315, 0.4996, 0.7563], ["B", "4a", 0.2149, 0.3805, 0.0087], ["O", "4a", 0.0909, 0.061, 0.7435], ["O", "4a", 0.1292, 0.3357, 0.6997], ["O", "4a", 0.1736, 0.2298, 0.9515], ["O", "4a", 0.2175, 0.5072, 0.9131], ["O", "4a", 0.2359, 0.3946, 0.1628]], "relaxed_in": "r²SCAN", "starting_structure": "a measured one from the Crystallography Open Database"}, "ground_state": {"method": "r²SCAN", "program": "dft", "energy_above_hull_meV_per_atom": 1, "magnetic_order": "none"}, "notes_on_the_results": {"notes": ["ε∞ is 2.34 and ε₀ is 5.20, and 1/ε∞ − 1/ε₀, as a mean over directions, is 0.236. The longitudinal polar modes that screen most lie between 11 and 181 meV. One mean stands for them only roughly.", "Electrons, at Γ: the conductivity mass is 0.60, and α uses ⟨√m⟩² = 0.59. Summed over the polar modes, α is 3.60, and with a mean phonon of 49 meV the length √(ħ/2mω) is 11.5 Å. The polaron is bound by 185 meV, and its mass is 1.4.", "Holes, at a point near k = (0, 0.26, 0): the conductivity mass is 11, and α uses ⟨√m⟩² = 9.7. Summed over the polar modes, α is 14.93, and with a mean phonon of 47 meV the length √(ħ/2mω) is 2.9 Å. The polaron is bound by 1250 meV, and its mass is 9300. By direction and band, the masses run from about 5.3 to 19 or more, so one mass stands for them only roughly. The polaron's binding and mass are unsure, since so strongly coupled a carrier may well trap itself and hop, which a large polaron's model doesn't describe. Many carriers would lie further from the edge than the band was followed, so the conductivity mass and the polaron's mass are rough. None of these numbers for the holes counts as a value, since in some directions their band turns back short of the energy at which its mass is fitted, so that the fitted masses jump from one direction to the next.", "Each band within 0.12 eV of an edge is calculated out to 0.4 Å⁻¹ from it, and interpolated smoothly between the calculated directions. The conductivity mass is from the carriers' mean squared speed in those bands, by Boltzmann's weights. Their kT is set to two fifths of the phonons' energy, so that a parabolic band's current would be carried at that energy.", "For the coupling and the range of masses, a band is taken as a parabola in each direction, which understates α and the polaron's mass where it flattens further out. Where it doesn't reach the phonons' energy, the parabola is fitted where it comes nearest to that, and is rough. In the coupling, a split-off band counts by its Boltzmann factor at 300 K, or is left out if it's over 0.04 eV away and flat in some direction. A polaron's mass is the conductivity mass times the factor that Feynman's whole solution gives for the ellipsoid that best fits its band."]}, "run_times": {"this_property": ["r²SCAN DFPT Γ-point phonons, permittivity and Born charges with their ground state (36 atoms, 24 k-points, further k-points of its own for the field's response): 1.7 min on 16 vCPUs (Intel Xeon).", "r²SCAN single point with band energies, 2 runs (36 atoms, 24 k-points): 24 s (bands at 56 k-points) and 35 s (bands at 98 k-points) on 16 vCPUs (AMD EPYC).", "Together these used 43 vCPU-minutes."]}}